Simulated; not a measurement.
{"formula": "CsSmSnS3", "space_group": "P2_1/m", "property": "band gap", "method": {"name": "HSE06, without phonons or spin–orbit coupling, but for the values that name the coupling", "program": "our DFT code", "known_error": "In our tests on six semiconductors with 4f electrons in the core, HSE06's gap was narrower than the measured one, mostly an edge of absorption, by 0.35 eV on average and by up to 0.6."}, "notes": ["HSE06's band edges were sought on its k-mesh, at points where the ground state's bands lie at or near their edges, and where its own levels pointed to a narrower gap. So a place that symmetry doesn't fix is usually taken from those bands, and is only rough.", "Real 4f levels can lie within the gap, and absorb light below it.", "Coordinates of k are in the reciprocal axes of the conventional cell.", "The remaining notes are on the crystal's structure and ground state.", "Sm is calculated as trivalent, with its 4f electrons held in the core, so their moment and levels are left out. Its PAW file is pslibrary's, regenerated with an added f projector that was set by agreement with VASP.", "Sm's empty 4f level may really lie below the conduction band, and narrow the gap.", "The ground state's values with spin–orbit coupling are our DFT code's without it, plus the changes that VASP finds in r²SCAN, since our DFT code can't add it with our PAW files that hold 4f electrons in the core."], "structure": {"cell": {"a": 8.832, "b": 4.077, "c": 11.399, "beta": 109.64}, "sites": [["Cs", "2e", 0.2286, 0.25, 0.2637], ["Sm", "2e", 0.638, 0.25, 0.1488], ["Sn", "2e", 0.1464, 0.25, 0.5634], ["S", "2e", 0.1244, 0.25, 0.7775], ["S", "2e", 0.589, 0.25, 0.898], ["S", "2e", 0.6548, 0.25, 0.4037]], "relaxed_in": "r²SCAN+rVV10", "starting_structure": "a calculated one from the Alexandria database"}, "values": {"band_gap_eV": 1.76, "gap_type": "indirect", "valence_top_at": "near k = (0.48, 0.09, −0.46)", "conduction_bottom_at": "Γ", "least_direct_gap_eV": 1.83, "least_direct_gap_at": "Γ", "band_gap_with_spin_orbit_eV": 1.74, "least_direct_gap_with_spin_orbit_eV": 1.81}, "ground_state": {"method": "r²SCAN+rVV10", "program": "our DFT code", "energy_above_hull_meV_per_atom": 25, "band_gap_eV": 1.44, "band_gap_with_spin_orbit_eV": 1.43, "magnetic_order_without_4f_moments": "none"}, "notes_on_the_results": {"notes": ["The gap with spin–orbit coupling is HSE06's, less the 0.02 eV that the coupling takes from the gap in VASP's r²SCAN on this structure. That is only an estimate. The least direct gap with it is estimated in the same way. The coupling can't be added in our DFT code, since our PAW files with 4f electrons in the core are only scalar-relativistic."]}, "run_times": {"this_property": ["Our DFT code, HSE06 single point with band energies (12 atoms, 48 k-points, bands at 3 k-points): 2.2 min on 32 vCPUs (Intel Xeon)."]}}